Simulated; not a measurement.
{"formula": "CaSi(BO3)2", "space_group": "R-3", "property": "point defect", "of": {"defect": "interstitial O"}, "method": {"name": "HSE06 supercell at one k-point, with the atoms held where r²SCAN left them after a search in PBEsol, and corrected for its size", "program": "VASP 6.6.1, with our DFT code for the band gap and the permittivities, and pydefect 0.10.1 for the correction"}, "notes": ["Charges from +2 to −2 were calculated, in a supercell of 110 atoms whose images lie 10.6 Å apart. There, at one mean-value k-point, away from Γ, VASP relaxed 16 defect structures with PBEsol, and then, with r²SCAN, the best at each charge that the defect held. A relaxation stops, often at its first step in the second functional, once it is predicted to gain under 4 meV more in the first or 8 meV in the second, and that gain is counted. One that runs out of steps may have up to 50 meV left. The size correction (after Kumagai and Oba) uses a static permittivity of 7.3 to 9.0 by axis.", "Each charge's spin was chosen at a k-point that splits degenerate levels, and in PBEsol unless another came close there, so a higher one may be the true one. Only its likeliest places were calculated, so a lower one may have been missed. Only the nearest neighbours are listed, so longer bonds may be left out.", "The remaining notes are on the crystal's structure and ground state.", "The gap in r²SCAN is typically 20 to 30% too narrow, by our tests."], "caution": "Some of these results are doubtful; see the notes after them.", "values": {"host_band_gap_eV": 7.85, "stable_charges": [2, 0, -1, -2], "transition_levels": [{"charges": "+2/0", "above_valence_band_eV": 0.54, "below_conduction_band_eV": 7.31}, {"charges": "0/-1", "above_valence_band_eV": 3.54, "below_conduction_band_eV": 4.31}, {"charges": "-1/-2", "above_valence_band_eV": 3.86, "below_conduction_band_eV": 3.99}]}, "structure": {"cell": {"a": 4.616, "c": 15.314}, "sites": [["Ca", "3a", 0, 0, 0], ["Si", "3b", 0, 0, 0.5], ["B", "6c", 0, 0, 0.2307], ["O", "18f", 0.0102, 0.4048, 0.9016]], "relaxed_in": "r²SCAN", "starting_structure": "a calculated one from the Open Quantum Materials Database"}, "ground_state": {"method": "r²SCAN", "program": "our DFT code", "energy_above_hull_meV_per_atom": 68, "magnetic_order": "none"}, "notes_on_the_results": {"notes": ["VASP then ran HSE06 on five of the defect's structures and on the perfect cell, with the atoms held. Those are the states that were stable in r²SCAN or might become so, and the hybrid hasn't tested any other charge. The valence-band top is the perfect cell's highest level, moved by r²SCAN's step from its k-point to the true top, and the gap of 7.9 eV is HSE06's by our DFT code.", "As the Fermi level rises through the gap, the defect's charge goes from +2 to 0, then −1, then −2. (+2/0) lies 0.54 eV above the valence-band top and 7.31 eV below the conduction-band bottom. It takes more than one electron at once (negative U), and there the charge +1 lies 0.22 eV higher. (0/−1) lies 3.54 eV above the valence-band top and 4.31 eV below the conduction-band bottom. (−1/−2) lies 3.86 eV above the valence-band top and 3.99 eV below the conduction-band bottom.", "Counting from the valence-band top, the study from r²SCAN's energies, in the same gap, has (+2/+1) at 0.60 eV; (+1/0) at 0.83 eV; (0/−1) at 3.45 eV; (−1/−2) at 3.97 eV.", "At a charge of −2, it has 1 B at 1.39 Å. At a charge of −1, with one unpaired electron and 90% of the atoms' spin on two O, it has 1 B at 1.46 Å and 1 Ca at 2.25 Å. At a charge of 0, it has 1 O at 1.51 Å and 1 B at 1.57 Å. At a charge of +2, it has 1 O at 1.34 Å.", "At a charge of +1, HSE06 leaves a force of 1.3 eV/Å, net of any in the perfect cell, on an atom of a localised state that misses being stable by 0.22 eV, so that state might gain up to some tenths of an eV by relaxing.", "In the study in r²SCAN, the last hole at a charge of +2 is bound hardly more deeply, if at all, than one that traps itself in the perfect crystal, which gains 0.94 eV with its self-interaction avoided. So it may belong or pass to the host, and that charge may not be stable. HSE06 often makes so wide a gap too narrow, by a few tenths of an eV or, in the widest, by over 2 eV, so levels may lie further from one edge or both than is given, and one just inside the true gap may be missed."], "on_the_method": {"known_error": "This sort of defect wasn't checked systematically, but donors' levels deeper than 0.1 eV were 0.3 eV from measured ones on average, and anion vacancies' 0.5 eV."}}, "run_times": {"this_property": ["Our DFT code, r²SCAN single point (10 atoms, 100 k-points): 5 s on 4 vCPUs (AMD EPYC).", "Our DFT code, HSE06 single point with band energies (10 atoms, 4×4×4 k-mesh, bands at 2 k-points): 29 s on 16 vCPUs (AMD EPYC).", "Our DFT code, r²SCAN single point with band energies (10 atoms, 200 k-points, bands at 4 k-points): 9 s on 4 vCPUs (AMD EPYC).", "Our DFT code, r²SCAN DFPT Γ-point phonons, permittivity and Born charges with their ground state (10 atoms, 100 k-points, further k-points of its own for the field's response): 13 s on 16 vCPUs (AMD EPYC).", "pydefect, finite-size charge corrections, 19 runs: 2 to 3 s each on 4 vCPUs, summing to 50 s.", "Its runs, timed or not, include those on the perfect crystal, and the semilocal search for the defect's structures."]}}